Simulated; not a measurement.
{"formula": "Zr2Ge", "space_group": "Pnma", "property": "electric field gradients and quadrupole couplings", "method": {"name": "r²SCAN", "program": "dft", "known_error": "In our tests on 74 crystals, none a known magnet or with a U, 83 quadrupole couplings lay typically 10% from the measured ones, but small ones can be far off, and in four salts with nearly degenerate d orbitals Fe's Mössbauer splittings were mostly 1.6 to 3 times too large."}, "notes": ["The gradients are for atoms at rest. Vzz is the tensor's principal value of largest size. A coupling is the size of eQVzz/h, for the isotope's tabulated quadrupole moment Q (Stone, IAEA, INDC(NDS)-0833, 2021). A site's number counts its element's sites in the structure's order.", "The gradients are those of the magnetic state, whose order, uneven filling of the orbitals or slight distortion can give a site a gradient or an asymmetry that the structure's symmetry forbids. Where it makes a site's atoms differ, the largest is given. An NQR line leaves out the hyperfine field of that order, which would split it."], "caution": "Some of these results are doubtful; see the notes after them.", "structure": {"cell": {"a": 7.226, "b": 3.862, "c": 8.785}, "sites": [["Zr", "4c", 0.0428, 0.25, 0.1643], ["Zr", "4c", 0.1342, 0.25, 0.5622], ["Ge", "4c", 0.2444, 0.25, 0.8614]], "relaxed_in": "r²SCAN", "starting_structure": "a calculated one from the Alexandria database"}, "values": {"sites": {"Zr1": {"Vzz_1e21_V_per_m2": -1.33, "asymmetry": 0.42, "isotope": "91Zr", "quadrupole_coupling_size_MHz": 5.67, "highest_NQR_line_MHz": 1.65}, "Zr2": {"Vzz_1e21_V_per_m2": 2.92, "asymmetry": 0.92, "isotope": "91Zr", "quadrupole_coupling_size_MHz": 12.4, "highest_NQR_line_MHz": 3.33}, "Ge": {"Vzz_1e21_V_per_m2": -4.83, "asymmetry": 0.7, "Vzz_axis": "at 23° to its shortest bond (to Zr)", "isotope": "73Ge", "quadrupole_coupling_size_MHz": 22.9, "highest_NQR_line_MHz": 3.66}}}, "ground_state": {"method": "r²SCAN", "program": "dft", "energy_above_hull_meV_per_atom": 89, "magnetic_order": "ferromagnetic", "kind_of_order_is_decided_in_this_method": false}, "notes_on_the_results": {"notes": ["By Löwdin's projections, Ge's p orbital along the axis of Vzz holds 1.12 electrons, and the two across it 1.08 each on average. These counts move charge from anions to cations, so they compare only between sites with like neighbours, and to about 0.03 electron. In our tests an imbalance of under 0.2 electron followed the gradient poorly.", "At Zr1 and Zr2, a coarser mesh of k-points may change the gradient by up to a quarter, or by 0.04 × 10²¹ V/m² where it is small.", "Where the asymmetry is near 1, Vzz's sign and axis say little.", "The remaining notes are on the crystal's structure and ground state.", "The crystal lies 89 meV per atom above another structure of this formula, one built by analogy with a form of Hf₂Ge, in space group I4/mcm.", "The magnetic order is undecided, since the lowest states are too close to rank with confidence. DFT often gives a metal weak moments that the real one lacks, so this one's may not be real."]}, "run_times": {"this_property": ["r²SCAN single point with electric field gradients, 2 runs (12 atoms, spin-polarised): 50 s (360 k-points) and 87 s (840 k-points) on 16 vCPUs (Intel Xeon).", "r²SCAN single point (12 atoms, 360 k-points, spin-polarised): 63 s on 16 vCPUs (Intel Xeon).", "Together these used 53 vCPU-minutes."]}}